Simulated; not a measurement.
{"material": "amorphous SiO₂/largely crystalline HfO₂ with an oxide layer of Sc, at 10.9×10¹⁴ cations/cm²", "family": "thinner and thicker dipole layers between amorphous silica and largely crystalline hafnia", "design": {"dopant": "Sc", "codopant": null, "share": 50, "cations": 12}, "added_cations_1e14_per_cm2": {"Sc": 10.88}, "method": "Learned potentials made this structure. NEP89 quenched the two films, and PET-MAD relaxed them, and then, with every mass set to 25 u, melted the middle of the stack at 5000 K, held it at 3200 K for 4.5 ps, cooled it to 1400 K in 9 ps and then to 100 K, and relaxed it. r²SCAN at 500 eV (PAW, Γ point, dipole correction) then relaxed it for up to 12 steps, towards 0.12 eV/Å. Atoms tagged 0 stayed where the potentials put them, and those tagged 2 moved as one body. The undoped stacks' and crystalline oxides' values were calculated beforehand in the DFT code, with the same PAW files. A threshold shift is the vacuum step of a blank, which is the same stack with a layer of HfO₂, less this stack's. The blank's layer has as many cations as this one. What HSE06 adds to the blank is taken from a blank with eight. No cell was tested for whether bonds still join the silica to the hafnia.", "check_against_measurements": "At this dose the method failed its check. With La, Al and Y, mean shifts from the blank were 0.37 V off, where predicting no shift gives 0.29, though the three came out in the measured order. From the stack with no layer, which wasn't the check's zero, they were 0.20 V off. The measured values were interpolated or scaled from other doses, and the other elements and quantities are unchecked at this one. Measured with Sc alone, in other stacks: −0.05 V for a whole film of its oxide, with fixed charge taken out (Adachi et al., ECS Transactions 11(4), 157, 2007).", "limits": "There is no silicon channel, gate metal or fixed charge, and the layer was put at the interface by hand. The potentials have no explicit long-range electrostatics. PET-MAD's energies favour large dipoles more than r²SCAN's do, so it probably exaggerates differences between layers. The slab's free faces can set its gap. The melt's height is fixed by an assumed volume for each oxide, which the added thickness mostly repeats.", "note": "This is one small glass. Its step scatters from glass to glass by 0.6 to 1.2 V, depending on the layer, so only the mean of many is a prediction. A state's shares are as the DFT code divides it among the atoms, and another division would give other shares.", "zero_of_the_shifts": "The blank only adds HfO₂ to HfO₂, which should shift nothing, yet its vacuum step lies 0.41 ± 0.05 V from that of the stack with no layer, for an unknown cause. So the zero of these shifts is unsure by about that much, and those from the blank were mostly more negative than the measured ones. This layer's mean shift is negative from the blank and positive from the stack with no layer, so the calculation doesn't show which way it moves a threshold.", "threshold_shift_of_all_cells_V": {"mean": -0.152, "standard_error": 0.078, "cells": 127, "mean_from_the_stack_with_no_layer": 0.263}, "r2SCAN": {"vacuum_step_hafnia_less_silica_eV": 0.896, "slab_gap_eV": 3.252, "highest_filled_state_shares": {"O": 0.96, "Si": 0.0, "Hf": 0.04, "Sc": 0.0}, "lowest_empty_state_shares": {"O": 0.54, "Si": 0.16, "Hf": 0.0, "Sc": 0.3}, "threshold_shift_V": -2.769, "largest_force_left_eV_per_angstrom": 0.098, "dopants": {"Sc": {"effective_coordination_number": 4.38, "oxygen_bond_angstrom": 2.039, "share_of_its_oxygens_on_Si": 0.25, "share_of_its_oxygens_on_Hf": 0.64}}, "Si_O_Si_bridges": 44, "oxygens_on_one_Si": 8, "O_O_bonds": 0}, "structure_from_the_learned_potentials": {"cell_angstrom": [10.5, 10.5, 30.0], "elements": "O O O O Si O O Si O Si O Si O O O O O Si Si O O Si Si Si O Si O O O Si O O O Si Si O O O Si O Si O O Si O Si O O Si O O O O O Si O O O O O O Si O Si Si O O O Si O O Si O O Hf O O O O O Hf O Hf Hf O O O Hf Hf O Hf Hf O O Hf Hf O O O O O O O O O Hf O O Hf Hf O O O O O O O Hf O O O Hf Hf Hf O Hf Hf O O O Hf O O O Hf O O O Hf O Hf O Hf O Sc O Sc O Sc O O O O Sc O O Sc O Sc Sc O O O O Sc O Sc O Sc O Sc O Sc O", "tags": "111010101100111010101010011111110101000001110000000000011001110011110001112212122212112122222111111122121221212212112121112111222212211221112122111111111111111111111111111111", "positions_angstrom": [[2.716, 5.322, 11.798], [7.97, 8.113, 10.077], [9.603, 2.127, 12.255], [5.884, 2.443, 5.696], [0.662, 1.881, 11.86], [0.564, 1.267, 5.611], [7.027, 2.438, 12.581], [8.22, 1.629, 8.496], [8.937, 5.893, 9.249], [6.304, 7.148, 13.713], [4.979, 0.571, 7.461], [3.121, 4.092, 7.878], [4.651, 3.61, 13.707], [0.78, 9.277, 10.016], [1.561, 8.4, 12.597], [8.508, 2.124, 5.456], [9.597, 9.096, 12.072], [9.2, 8.319, 6.073], [1.759, 8.303, 9.165], [8.0, 7.351, 5.467], [4.539, 1.329, 12.346], [5.835, 0.018, 8.714], [8.47, 7.956, 11.639], [1.862, 1.843, 8.973], [3.276, 1.653, 5.827], [4.572, 7.898, 9.152], [8.237, 1.939, 10.078], [3.06, 4.81, 9.371], [0.422, 4.713, 10.606], [1.882, 5.404, 10.409], [8.37, 4.245, 11.239], [1.528, 6.843, 9.811], [7.012, 6.582, 7.744], [9.408, 5.351, 10.684], [3.934, 6.487, 6.366], [3.26, 8.777, 9.566], [9.583, 1.3, 7.693], [5.411, 6.386, 5.671], [4.66, 1.943, 6.645], [0.157, 7.94, 5.424], [6.974, 6.236, 6.143], [0.987, 0.316, 12.218], [3.208, 1.759, 9.872], [8.274, 2.661, 11.531], [1.915, 0.639, 7.881], [9.534, 1.0, 6.089], [1.792, 3.168, 8.01], [2.84, 7.321, 5.506], [8.152, 7.243, 8.704], [7.395, 0.229, 8.308], [2.162, 9.77, 5.62], [4.149, 7.168, 7.807], [7.429, 4.682, 5.824], [3.195, 5.057, 6.591], [1.643, 8.293, 6.003], [5.108, 3.255, 11.067], [5.078, 6.84, 10.198], [9.048, 9.944, 5.822], [7.467, 2.858, 7.738], [7.242, 8.034, 12.659], [5.584, 0.767, 10.092], [5.428, 2.69, 12.694], [4.41, 3.12, 7.735], [1.981, 0.748, 6.236], [4.502, 1.715, 10.757], [0.79, 1.951, 10.204], [5.725, 8.944, 8.819], [1.494, 2.757, 12.944], [7.337, 3.072, 6.13], [9.196, 7.953, 7.676], [1.437, 8.235, 7.6], [0.681, 9.331, 11.621], [2.203, 3.342, 18.899], [3.923, 5.926, 20.608], [2.216, 0.602, 24.148], [0.463, 7.0, 24.573], [9.25, 1.339, 17.648], [2.219, 9.848, 22.564], [7.521, 4.017, 20.761], [5.717, 9.856, 22.561], [9.215, 0.603, 24.146], [5.716, 7.329, 22.762], [9.028, 9.884, 16.829], [5.716, 0.606, 24.145], [2.512, 8.645, 18.757], [9.559, 3.438, 15.53], [5.716, 2.079, 22.755], [9.45, 4.73, 20.374], [7.467, 8.442, 23.044], [7.467, 4.56, 24.518], [5.716, 5.855, 24.149], [0.468, 3.188, 23.046], [3.967, 4.559, 24.521], [7.35, 0.819, 20.72], [7.524, 7.753, 19.142], [0.592, 1.989, 18.673], [0.349, 0.739, 20.199], [5.467, 1.079, 18.746], [0.645, 5.97, 20.473], [4.254, 10.135, 16.553], [0.466, 4.558, 24.518], [9.217, 7.324, 22.752], [0.5, 3.469, 20.941], [7.469, 7.002, 24.571], [4.645, 6.767, 17.155], [7.467, 3.192, 23.044], [2.216, 7.321, 22.758], [10.064, 0.397, 15.126], [3.965, 8.44, 23.048], [0.612, 7.44, 18.882], [7.466, 9.81, 24.519], [0.465, 9.808, 24.515], [5.059, 3.831, 18.695], [2.216, 2.071, 22.757], [3.977, 0.725, 20.839], [3.937, 8.649, 20.882], [3.964, 7.001, 24.576], [5.626, 4.678, 20.464], [9.217, 2.074, 22.757], [6.11, 6.207, 19.261], [3.971, 3.403, 20.964], [2.201, 4.766, 20.387], [3.966, 3.192, 23.046], [4.089, 7.342, 19.163], [2.326, 6.129, 18.578], [2.219, 9.936, 20.43], [2.216, 5.852, 24.15], [5.716, 4.607, 22.563], [3.965, 1.751, 24.572], [3.967, 9.81, 24.522], [3.883, 2.122, 19.38], [7.465, 1.753, 24.57], [9.214, 9.852, 22.561], [6.496, 2.924, 16.543], [5.758, 10.218, 20.434], [9.217, 4.601, 22.56], [0.466, 1.749, 24.576], [0.612, 8.64, 20.716], [8.445, 3.165, 17.061], [2.009, 9.054, 15.205], [9.216, 5.854, 24.144], [9.118, 6.586, 19.376], [0.467, 8.438, 23.043], [2.218, 4.6, 22.565], [5.631, 8.6, 16.531], [9.733, 3.629, 18.682], [4.71, 5.337, 11.281], [8.589, 9.453, 18.815], [9.018, 10.361, 20.557], [7.326, 8.65, 20.947], [0.207, 6.377, 17.012], [7.815, 5.096, 17.28], [1.318, 1.441, 16.809], [5.706, 1.067, 16.802], [5.2, 8.137, 14.466], [7.033, 10.249, 16.342], [2.712, 4.318, 13.796], [1.935, 3.836, 15.517], [5.868, 5.03, 17.28], [2.198, 10.044, 17.06], [9.331, 6.573, 11.748], [7.538, 7.822, 17.1], [0.336, 9.151, 17.618], [5.389, 6.142, 12.837], [0.55, 2.248, 15.163], [5.614, 8.793, 18.807], [1.922, 5.578, 16.565], [2.462, 0.745, 18.828], [3.098, 7.96, 14.048], [9.398, 8.354, 15.344], [8.722, 6.573, 16.096], [2.636, 6.182, 14.692], [0.197, 9.276, 14.309], [7.222, 6.359, 14.757]]}, "structure_after_r2SCAN": {"cell_angstrom": [10.5, 10.5, 30.0], "elements": "O O O O Si O O Si O Si O Si O O O O O Si Si O O Si Si Si O Si O O O Si O O O Si Si O O O Si O Si O O Si O Si O O Si O O O O O Si O O O O O O Si O Si Si O O O Si O O Si O O Hf O O O O O Hf O Hf Hf O O O Hf Hf O Hf Hf O O Hf Hf O O O O O O O O O Hf O O Hf Hf O O O O O O O Hf O O O Hf Hf Hf O Hf Hf O O O Hf O O O Hf O O O Hf O Hf O Hf O Sc O Sc O Sc O O O O Sc O O Sc O Sc Sc O O O O Sc O Sc O Sc O Sc O Sc O", "tags": "111010101100111010101010011111110101000001110000000000011001110011110001112212122212112122222111111122121221212212112121112111222212211221112122111111111111111111111111111111", "positions_angstrom": [[2.714, 5.381, 11.768], [7.941, 8.091, 10.064], [9.615, 2.159, 12.235], [5.884, 2.443, 5.696], [0.662, 1.88, 11.796], [0.564, 1.267, 5.611], [7.023, 2.444, 12.555], [8.22, 1.629, 8.496], [8.944, 5.882, 9.208], [6.2, 7.198, 13.669], [4.979, 0.571, 7.461], [3.121, 4.092, 7.878], [4.646, 3.514, 13.778], [0.762, 9.301, 9.939], [1.525, 8.38, 12.487], [8.508, 2.124, 5.456], [9.553, 9.133, 11.946], [9.2, 8.319, 6.073], [1.758, 8.302, 9.162], [8.0, 7.351, 5.467], [4.563, 1.28, 12.349], [5.835, 0.018, 8.714], [8.49, 7.935, 11.615], [1.862, 1.843, 8.973], [3.276, 1.653, 5.827], [4.578, 7.894, 9.155], [8.234, 1.943, 10.072], [3.062, 4.819, 9.357], [0.428, 4.689, 10.545], [1.874, 5.414, 10.392], [8.365, 4.255, 11.201], [1.504, 6.835, 9.768], [7.012, 6.582, 7.744], [9.424, 5.341, 10.643], [3.934, 6.487, 6.366], [3.261, 8.758, 9.578], [9.583, 1.3, 7.693], [5.411, 6.386, 5.671], [4.66, 1.943, 6.645], [0.157, 7.94, 5.424], [6.974, 6.236, 6.143], [0.97, 0.311, 12.139], [3.189, 1.752, 9.892], [8.274, 2.674, 11.525], [1.915, 0.639, 7.881], [9.534, 1.0, 6.089], [1.792, 3.168, 8.01], [2.84, 7.321, 5.506], [8.152, 7.243, 8.704], [7.395, 0.229, 8.308], [2.162, 9.77, 5.62], [4.149, 7.168, 7.807], [7.429, 4.682, 5.824], [3.195, 5.057, 6.591], [1.643, 8.293, 6.003], [5.066, 3.244, 11.102], [5.111, 6.843, 10.19], [9.048, 9.944, 5.822], [7.467, 2.858, 7.738], [7.261, 7.898, 12.615], [5.568, 0.787, 10.071], [5.42, 2.652, 12.727], [4.41, 3.12, 7.735], [1.981, 0.748, 6.236], [4.486, 1.701, 10.781], [0.742, 1.934, 10.139], [5.717, 8.948, 8.8], [1.52, 2.793, 12.796], [7.337, 3.072, 6.13], [9.196, 7.953, 7.676], [1.437, 8.235, 7.6], [0.641, 9.329, 11.548], [2.19, 3.964, 18.308], [3.958, 6.45, 20.257], [2.269, 1.155, 23.736], [0.516, 7.554, 24.16], [9.289, 1.761, 17.206], [2.272, 10.402, 22.152], [7.564, 4.523, 20.351], [5.77, 10.409, 22.148], [9.268, 1.156, 23.734], [5.769, 7.882, 22.349], [8.964, 10.226, 16.453], [5.769, 1.159, 23.732], [2.55, 9.195, 18.39], [9.41, 3.839, 15.174], [5.769, 2.632, 22.342], [9.485, 5.216, 19.954], [7.52, 8.996, 22.632], [7.52, 5.114, 24.105], [5.768, 6.409, 23.737], [0.52, 3.742, 22.634], [4.02, 5.113, 24.108], [7.374, 1.422, 20.242], [7.574, 8.294, 18.824], [0.625, 2.425, 18.219], [0.402, 1.226, 19.766], [5.476, 1.649, 18.286], [0.667, 6.47, 20.102], [4.283, 10.618, 16.143], [0.519, 5.112, 24.105], [9.27, 7.877, 22.339], [0.58, 3.985, 20.519], [7.522, 7.556, 24.159], [4.773, 7.332, 16.861], [7.52, 3.746, 22.631], [2.269, 7.875, 22.346], [10.006, 0.592, 14.771], [4.018, 8.994, 22.636], [0.667, 7.954, 18.555], [7.519, 10.364, 24.107], [0.518, 10.361, 24.102], [5.046, 4.433, 18.247], [2.269, 2.625, 22.344], [4.02, 1.302, 20.402], [4.011, 9.216, 20.474], [4.017, 7.554, 24.164], [5.67, 5.205, 20.044], [9.27, 2.628, 22.344], [6.149, 6.836, 19.04], [3.982, 3.933, 20.524], [2.24, 5.3, 20.002], [4.018, 3.745, 22.634], [4.163, 7.86, 18.827], [2.386, 6.684, 18.262], [2.284, 10.499, 20.037], [2.268, 6.405, 23.737], [5.768, 5.16, 22.15], [4.018, 2.305, 24.16], [4.02, 10.363, 24.109], [3.915, 2.696, 18.918], [7.518, 2.306, 24.157], [9.266, 10.405, 22.149], [6.488, 3.433, 16.141], [5.789, 10.798, 20.023], [9.27, 5.154, 22.148], [0.519, 2.303, 24.163], [0.693, 9.152, 20.314], [8.399, 3.566, 16.773], [2.164, 9.215, 15.002], [9.269, 6.408, 23.731], [9.151, 7.101, 19.005], [0.52, 8.991, 22.631], [2.271, 5.154, 22.152], [5.668, 9.096, 16.231], [9.79, 4.055, 18.29], [4.7, 5.334, 11.256], [8.69, 9.972, 18.458], [9.029, 10.934, 20.18], [7.399, 9.273, 20.559], [0.205, 6.619, 16.766], [7.827, 5.497, 17.172], [1.281, 1.69, 16.398], [5.679, 1.575, 16.336], [5.163, 8.355, 14.185], [7.024, 10.753, 15.916], [2.732, 4.398, 13.783], [1.711, 3.972, 15.303], [5.938, 5.532, 16.734], [2.276, 10.435, 16.707], [9.395, 6.577, 11.683], [7.659, 8.362, 16.776], [0.334, 9.453, 17.095], [5.298, 6.118, 12.851], [0.312, 2.482, 14.855], [5.688, 9.372, 18.414], [1.83, 5.597, 16.561], [2.508, 1.311, 18.419], [3.13, 7.962, 13.948], [9.346, 8.505, 14.933], [8.794, 6.88, 15.961], [2.78, 6.203, 14.728], [0.324, 9.426, 14.221], [6.94, 6.468, 14.888]]}, "run_times": ["melt and quench of 2 cells with the learned potential PET-MAD, 64 runs (174 atoms): 2,165 to 7,647 s each on 4 vCPUs (AMD EPYC, Intel Xeon).", "r²SCAN relaxation, 128 runs (174 atoms): 92 to 1,336 s each on 16 vCPUs (AMD EPYC, Intel Xeon).", "HSE06 single point, 4 runs (174 atoms): 486 to 856 s each on 16 vCPUs (AMD EPYC, Intel Xeon)."]}